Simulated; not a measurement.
{"formula": "FeVTe3", "space_group": "P2_1/m", "property": "magnetic moments under pressure", "method": {"name": "r²SCAN+rVV10, from cells of slightly less and more volume with the shape and atoms relaxed, at 0 K", "program": "dft", "known_error": "In our tests of r²SCAN on three strongly magnetic metals, the net moment's fall with pressure was within 12% of the measured one in two of them, but three times too small in YFe₂, and in 29 crystals whose d ln m/d ln V was 1 or more, another meta-GGA found no magnetic order in half, and typically differed by a factor of two in the rest."}, "notes": ["Its molecules, chains or layers are only weakly bound to one another, so the modulus, and any slope per GPa, is rough.", "The values leave out spin–orbit coupling.", "The remaining notes are on the crystal's structure and ground state.", "r²SCAN+rVV10 can give a metal moments that are too large, or that the real one lacks, and can choose the wrong order."], "caution": "The crystal's structure or ground state is in some doubt; see the notes after the results.", "values": {"log_moment_slope_with_log_volume": 0.53, "hydrostatic_bulk_modulus_GPa": 24.8}, "structure": {"cell": {"a": 7.577, "b": 3.665, "c": 10.284, "beta": 115.09}, "sites": [["Fe", "2e", 0.0417, 0.25, 0.4079], ["V", "2e", 0.9601, 0.25, 0.8078], ["Te", "2e", 0.2268, 0.25, 0.6851], ["Te", "2e", 0.3185, 0.25, 0.3357], ["Te", "2e", 0.7922, 0.25, -0.0001]], "relaxed_in": "r²SCAN+rVV10", "starting_structure": "a calculated one from the Alexandria database"}, "ground_state": {"method": "r²SCAN+rVV10", "program": "dft", "energy_above_hull_meV_per_atom": 65, "magnetic_order": "antiferromagnetic"}, "notes_on_the_results": {"notes": ["With 2% less and more volume (steps of 0.02 in ln V), and the shape and atoms relaxed, in the same magnetic order, the pressure changes by +0.54 and −0.45 GPa, which is a bulk modulus of 24.8 GPa. Each 1% of volume changes a by 0.56%, b by 0.19% and c by 0.19%, and the angles too.", "The integral of the spin density's size, which is 1.12 μB per atom, changes by −1.09% when squeezed and by +1.01% when stretched, so d ln m/d ln V is 0.53.", "The remaining notes are on the crystal's structure and ground state.", "The ground state's bands, in r²SCAN+rVV10, touch or overlap only slightly, and that functional can close a real gap."]}, "run_times": {"this_property": ["r²SCAN+rVV10 relaxation in a fixed cell, 9 runs (20 atoms, 168 k-points, spin-polarised): from 81 s (1 step) to 3.8 min (5 steps) on 16 vCPUs (Intel Xeon), summing to 21 min."]}}